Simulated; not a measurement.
{"formula": "LaPdTl", "space_group": "P-62m", "property": "shifts of the vibrations at Γ with pressure", "method": {"name": "harmonic modes at Γ, from force constants by perturbation theory in r²SCAN, in cells with 2% less and more volume, with the shape and atoms relaxed", "program": "The DFT code, with our own scripts for the modes and their slopes", "known_error": "In our only test on a metal, Sb, the slope was nearly twice the measured one, while in 14 insulators without moments, half of 62 measured slopes, all under 10 cm⁻¹ per GPa, were met within 0.4."}, "notes": ["A Grüneisen parameter is −d ln ν/d ln V, and a slope is that times the frequency over the bulk modulus, both at zero pressure and 0 K.", "In our tests, two codes' Grüneisen parameters differed by up to 0.15 for lines above 170 cm⁻¹, and mostly by up to 0.4 for those from 90 to 150, and none under 90 was compared. For a line near 90 cm⁻¹ that pressure softens fast, they were −5.9 and −4.4.", "In our tests on 20 non-magnetic metals in r²SCAN, 1.5 times the k-points along each axis changed the highest line's Grüneisen parameter by 3% or less in 18, and by 10 and 14% in the other two.", "The k-points can move a metal's low modes far: in our tests a denser mesh raised one by half in one metal, and made a large imaginary one real in another.", "The vibrations are calculated without spin–orbit coupling, which can shift them with such heavy atoms."], "caution": "Some of these results are doubtful; see the notes after them.", "values": {"highest_mode_slope_cm-1_per_GPa": 3.1, "highest_mode_gruneisen_parameter": 1.9, "least_gruneisen_parameter_of_modes_from_50_cm-1": 1.6, "modes": [{"frequency_cm-1": 57, "symmetry": "E′", "allowed_in": "Raman and infrared", "gruneisen_parameter": 1.9, "slope_cm-1_per_GPa": 1.4, "kinetic_energy_and_motion": "Tl 55%, Pd 39%"}, {"frequency_cm-1": 63, "symmetry": "A2′", "allowed_in": "neither Raman nor infrared", "gruneisen_parameter": 1.9, "slope_cm-1_per_GPa": 1.5, "kinetic_energy_and_motion": "Tl 84%, La 16%"}, {"frequency_cm-1": 66, "symmetry": "A1′", "allowed_in": "Raman", "gruneisen_parameter": 2.4, "slope_cm-1_per_GPa": 2.0, "kinetic_energy_and_motion": "Tl 56%, La 44%"}, {"frequency_cm-1": 68, "symmetry": "E″", "allowed_in": "Raman", "gruneisen_parameter": 2.3, "slope_cm-1_per_GPa": 2.0, "kinetic_energy_and_motion": "Tl 85%"}, {"frequency_cm-1": 72, "symmetry": "A2″", "allowed_in": "infrared", "gruneisen_parameter": 1.6, "slope_cm-1_per_GPa": 1.5, "kinetic_energy_and_motion": "Pd 62%, Tl 29%"}, {"frequency_cm-1": 79, "symmetry": "E′", "allowed_in": "Raman and infrared", "gruneisen_parameter": 2.1, "slope_cm-1_per_GPa": 2.0, "kinetic_energy_and_motion": "La 70%, Tl 24%"}, {"frequency_cm-1": 84, "symmetry": "E″", "allowed_in": "Raman", "gruneisen_parameter": 2.5, "slope_cm-1_per_GPa": 2.7, "kinetic_energy_and_motion": "La 85%"}, {"frequency_cm-1": 84, "symmetry": "A1″", "allowed_in": "neither Raman nor infrared", "gruneisen_parameter": 2.2, "slope_cm-1_per_GPa": 2.3, "kinetic_energy_and_motion": "Pd 100%"}, {"frequency_cm-1": 90, "symmetry": "E′", "allowed_in": "Raman and infrared", "gruneisen_parameter": 3.2, "slope_cm-1_per_GPa": 3.7, "kinetic_energy_and_motion": "Pd 87%"}, {"frequency_cm-1": 96, "symmetry": "E′", "allowed_in": "Raman and infrared", "gruneisen_parameter": 2.9, "slope_cm-1_per_GPa": 3.5, "kinetic_energy_and_motion": "Pd 83%"}, {"frequency_cm-1": 105, "symmetry": "A2″", "allowed_in": "infrared", "gruneisen_parameter": 2.7, "slope_cm-1_per_GPa": 3.6, "kinetic_energy_and_motion": "La 56%, Pd 41%"}, {"frequency_cm-1": 110, "symmetry": "E′", "allowed_in": "Raman and infrared", "gruneisen_parameter": 2.8, "slope_cm-1_per_GPa": 3.9, "kinetic_energy_and_motion": "Pd 57%, Tl 38%"}, {"frequency_cm-1": 117, "symmetry": "E′", "allowed_in": "Raman and infrared", "gruneisen_parameter": 2.1, "slope_cm-1_per_GPa": 3.1, "kinetic_energy_and_motion": "La 65%, Tl 32%"}, {"frequency_cm-1": 122, "symmetry": "A1′", "allowed_in": "Raman", "gruneisen_parameter": 2.2, "slope_cm-1_per_GPa": 3.4, "kinetic_energy_and_motion": "La 56%, Tl 44%"}, {"frequency_cm-1": 130, "symmetry": "A2″", "allowed_in": "infrared", "gruneisen_parameter": 2.4, "slope_cm-1_per_GPa": 4.0, "kinetic_energy_and_motion": "Pd 73%, Tl 23%"}, {"frequency_cm-1": 130, "symmetry": "A2′", "allowed_in": "neither Raman nor infrared", "gruneisen_parameter": 1.9, "slope_cm-1_per_GPa": 3.1, "kinetic_energy_and_motion": "La 84%, Tl 16%"}], "bulk_modulus_GPa": 79, "percent_change_of_axes_for_1_percent_of_volume": {"a": 0.31, "c": 0.38}}, "structure": {"cell": {"a": 7.977, "c": 4.021}, "sites": [["La", "3f", 0.409, 0, 0], ["Pd", "1a", 0, 0, 0], ["Pd", "2d", "1/3", "2/3", 0.5], ["Tl", "3g", 0.7428, 0, 0.5]], "relaxed_in": "r²SCAN", "starting_structure": "a measured one from the Crystallography Open Database"}, "ground_state": {"method": "r²SCAN", "program": "dft", "energy_above_hull_meV_per_atom": 0, "magnetic_order": "none"}, "notes_on_the_results": {"notes": ["If it's really a metal, free electrons largely hide the infrared lines.", "A separate calculation of its harmonic spectrum, by frozen waves, found no imaginary mode at its own wavevectors."]}, "run_times": {"this_property": ["r²SCAN relaxation in a fixed cell, 7 runs (9 atoms, 588 k-points): from 17 s (1 step) to 32 s (3 steps) on 16 vCPUs (Intel Xeon), summing to 2.5 min.", "r²SCAN DFPT Γ-point phonons with their ground state, 3 runs (9 atoms, 588 k-points): 25 to 31 min each on 16 vCPUs (Intel Xeon), summing to 84 min.", "Together these used 23 vCPU-hours."]}}